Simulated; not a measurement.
{"formula": "Ti5TaIn2", "space_group": "I4/mmm", "property": "magnetic ground state among collinear orders", "method": {"name": "r²SCAN", "program": "dft", "known_error": "On metals with no moment on V to Ni or in an f shell in our tests, it told rightly whether a magnet has a net moment or is an antiferromagnet in 4 of 7, gave moments to 7 of 18 that have no magnetic order, and made weak magnets' moments several times too large. Its competing phases and elements may have used any of our builds. Put on one zero, their energies agreed within 0.13 meV per atom in nine of ten, but about one magnetic run in fifty ended in another state."}, "notes": ["The moments are spins alone, and a site's is that within a sphere whose radius is about 0.4 of its atom's shortest bond.", "A label such as Ti1 counts that element's sites, in the structure's order.", "The values with spin–orbit coupling rest on a further run, with no atom moved and the spins started along c. All the others leave it out.", "r²SCAN can give a metal moments that are too large, or that the real one lacks, and can choose the wrong order."], "caution": "Some of these results are doubtful; see the notes after them.", "structure": {"cell": {"a": 4.74, "c": 13.028}, "sites": [["Ti", "2a", 0, 0, 0], ["Ti", "8g", 0, 0.5, 0.1155], ["Ta", "2b", 0, 0, 0.5], ["In", "4e", 0, 0, 0.2504]], "relaxed_in": "r²SCAN", "starting_structure": "a calculated one from the Alexandria database"}, "values": {"magnetic_order": "antiferromagnetic", "kind_of_order_is_decided_in_this_method": true, "net_moment_μB_per_formula_unit": 0.0, "site_moments_μB": {"Ti1": [1.05, -1.05], "Ti2": [0.34, -0.34], "Ta": [0.22, -0.22]}, "with_spin_orbit": {"sizes_of_spin_moments_μB": {"Ti": {"from": 0.34, "to": 1.07}, "Ta": 0.21}}, "without_it_on_the_same_k_points": {"sizes_of_spin_moments_μB": {"Ti": {"from": 0.34, "to": 1.06}, "Ta": 0.21}}, "list_of_orders": [{"order": "the ground state's order (spins opposed in none of the Ti1–Ti1 pairs at 4.73 Å and all at 7.34 Å)", "energy_meV_per_magnetic_atom": -19.7}, {"order": "spins opposed in 1/4 of the Ti1–Ti1 pairs at 4.73 Å and 3/4 at 7.34 Å", "energy_meV_per_magnetic_atom": -14.8}, {"order": "spins opposed in half of the Ti1–Ti1 pairs at 4.73 Å and half at 7.34 Å", "energy_meV_per_magnetic_atom": -7.0}, {"order": "parallel spins", "energy_meV_per_magnetic_atom": 0}, {"order": "spins opposed in all of the Ti1–Ti1 pairs at 4.73 Å and half at 7.34 Å", "energy_meV_per_magnetic_atom": 48}]}, "ground_state": {"method": "r²SCAN", "program": "dft", "energy_above_hull_meV_per_atom": 20}, "notes_on_the_results": {"notes": ["By their coarse meshes of k-points, the list's energies can be several meV off.", "Spins are parallel out to 6.70 Å, and opposed in all of the Ti1–Ti1 pairs at 7.33 Å and in none at 9.48 Å. That leaves out the Ti atoms with smaller moments. The spins form alternating (001) layers, 6.5 Å apart.", "This is the lowest state found from six collinear starts. The list's distances and energies, per magnetic atom, are from rougher runs with fewer k-points, on the structure relaxed from parallel spins. With the two compared states relaxed and with the full k-points, this state lies 17.7 meV per magnetic atom below parallel spins. The list leaves out the state without moments, which lies at +123. The atoms that count as magnetic here are 1/5 of the Ti."]}}